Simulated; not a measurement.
{"formula": "Cu2ZnSiTe3S", "space_group": "Cm", "property": "doping limits", "method": {"name": "r²SCAN supercells of the charged native defects, at one k-point, corrected for their size, and set against HSE06's band edges", "program": "VASP 6.6.1, with our DFT code for the band edges and the permittivity, and pydefect 0.10.1 for the correction", "known_error": "Where two crystals' limits differed by 0.75 eV or more, the one with the lower value had reached the higher measured carrier density in 26 of 26 p-type pairs, mostly against three oxides, and 36 of 47 n-type ones, and in wide gaps the limits can be too hopeful by 0.7 eV or more."}, "notes": ["A limit is the Fermi level at which the first of these native defects costs nothing, and says nothing of whether a dopant dissolves or is shallow.", "The remaining notes are on the crystal's structure and ground state.", "r²SCAN puts Cu's and Ag's filled d levels too high, so such a compound's gap is typically 0.6 to 1.1 eV too narrow, and can close."], "caution": "Some of these results are doubtful; see the notes after them.", "structure": {"cell": {"a": 8.15, "b": 8.236, "c": 7.008, "beta": 124.71}, "sites": [["Cu", "4b", 0, 0.2234, 0], ["Zn", "2a", 0.4683, 0, 0.4627], ["Si", "2a", 0.0046, 0, 0.4626], ["Te", "2a", 0.6222, 0, 0.2084], ["Te", "4b", 0.12, 0.2422, 0.7334], ["S", "2a", 0.1074, 0, 0.2331]], "relaxed_in": "r²SCAN", "starting_structure": "a calculated one from the Open Quantum Materials Database"}, "values": {"host_band_gap_eV": 1.11, "p_type_limit_above_valence_band_eV": -0.16, "n_type_limit_below_conduction_band_eV": 0.78, "growth_for_these_limits": "the only one that competing phases leave"}, "ground_state": {"method": "r²SCAN", "program": "our DFT code", "energy_above_hull_meV_per_atom": 48, "magnetic_order": "none"}, "notes_on_the_results": {"notes": ["The limits are from vacancies of Cu, Zn, Si, Te and S; the vacancy of a whole SiTe₃S ion; interstitial Cu, Zn, Si, Te and S; the antisites S on Cu, S on Zn, S on Si, Te on Cu, Te on Zn, Te on Si, Cu on S, Cu on Te, Zn on S, Zn on Te, Zn on Cu, Si on Cu, Si on Zn, Cu on Zn, Cu on Si, Zn on Si, Si on S and Si on Te. Net charges are in brackets, with any spin. With its electrons paired, each is taken at its usual charges, or, if it has none, at growing charges of both signs, up to one that is too great for it, and beyond 4 only as far as its ions' full charges lead. Unpaired electrons are tried where one of those states has a level for them. A listed state needn't be the defect's stable one anywhere in the gap, and at a high charge may include carriers that the host traps beside it. No molecular ion was calculated as an interstitial. The supercell has 48 atoms, and its images lie 10.8 Å apart. There, at one mean-value k-point, away from Γ, VASP relaxed 133 defect structures with PBEsol, and then, with r²SCAN, each defect's best at each charge that it held. A relaxation stops, often at its first step in the second functional, once it is predicted to gain under 4 meV more in the first or 8 meV in the second, and that gain is counted. One that runs out of steps may have up to 50 meV left. The size correction (after Kumagai and Oba) uses a static permittivity of 11.8 to 12.3 by axis.", "Aligned by the mean electrostatic potential, HSE06's valence-band top lies 0.45 eV below r²SCAN's, and its conduction-band bottom 0.09 eV above r²SCAN's, whose gap is 0.56 eV with the supercell's settings. These values leave out spin–orbit coupling, which narrows the ground state's gap by 0.06 eV. The chemical potentials are bounded by the crystal's competing phases, calculated in our DFT code with r²SCAN at 0 K. Any lower form of its own formula is ignored. These energies put the crystal 48 meV per atom above its competing phases of other formulas, so it is taken as level with them, which narrows the chemical potentials' range or fixes them.", "p-type limit: −0.16 eV, counted from the valence-band top into the gap, and so inside the band. Only with the Fermi level there would Zn on Cu (+) cost nothing. By HSE06's edges that is too near the edge to tell whether p-type doping is hindered. This is with chemical potentials, counted from the elements at 0 K, of −0.06 eV for Cu, −0.95 eV for Zn, −0.18 eV for Si, −0.18 eV for Te and −1.05 eV for S, in equilibrium with solid Cu₄Si from our own calculations, solid SiS₂ from the Materials Project, solid ZnTe from the Materials Project, solid Cu₃SiTe₄ from Alexandria and solid Cu₂ZnSiS₄ from the Materials Project. The limit depends on how stable solid Cu₄Si and solid Cu₃SiTe₄ really are, for which only a predicted structure was used.", "In that growth, with the Fermi level at the valence-band top, the formation energies, in the order in which the donors would pin it, are 0.16 eV for Zn on Cu (+), 1.03 eV for Si on Zn (2+), 1.84 eV for Si on Cu (3+), 0.77 eV for interstitial Cu (+), 1.74 eV for interstitial Zn (2+), 1.93 eV for Si on Cu (2+, spin 1/2), 2.06 eV for the Te vacancy (2+), 2.30 eV for interstitial Si (2+), 4.74 eV for the SiTe₃S vacancy (4+), 3.59 eV for Te on Cu (3+), 1.24 eV for Si on Zn (+, spin 1/2), 2.56 eV for Te on Zn (2+), 2.72 eV for the S vacancy (2+), 2.78 eV for Te on Cu (2+, spin 1/2), 3.04 eV for Zn on S (2+), 1.76 eV for Cu on S (+), 3.52 eV for Zn on Te (2+), 2.04 eV for Si on Cu (+), 2.06 eV for Te on Zn (+, spin 1/2), 2.26 eV for interstitial Zn (+, spin 1/2), 2.52 eV for Te on Cu (+), 2.77 eV for Zn on S (+, spin 1/2), 2.79 eV for interstitial Si (+, spin 1/2), 2.99 eV for Cu on Te (+), 3.02 eV for Zn on Te (+, spin 1/2) and 3.10 eV for S on Cu (+). Where a defect costs more at a greater charge, by these energies it never takes that charge with the Fermi level in the gap. Zn on Cu (+) has 1 S at 2.37 Å and 3 Te at 2.62 to 2.65 Å, where Cu had 1 S at 2.28 Å and 3 Te at 2.57 Å.", "n-type limit: 0.78 eV, counted from the conduction-band bottom into the gap. With the Fermi level there, Cu on Zn (−) costs nothing. This is in the same growth. The limit depends on how stable solid Cu₄Si and solid Cu₃SiTe₄ really are, for which only a predicted structure was used.", "In that growth, with the Fermi level at the conduction-band bottom, the formation energies, in the order in which the acceptors would pin it, are −0.78 eV for Cu on Zn (−), −0.54 eV for the Cu vacancy (−), −0.82 eV for the Zn vacancy (2−), −0.63 eV for Zn on Si (2−), −0.31 eV for Cu on Si (2−, spin 1/2), −0.15 eV for Cu on Si (3−), 0.13 eV for the Zn vacancy (−, spin 1/2), 1.15 eV for the Si vacancy (4−), 1.22 eV for the Si vacancy (3−, spin 1/2), 1.33 eV for Si on S (2−), 1.39 eV for the S vacancy (2−), 1.41 eV for Si on Te (2−), 1.41 eV for the Te vacancy (2−), 2.14 eV for Cu on Te (3−), 2.52 eV for Cu on S (3−), 3.48 eV for Cu on S (4−, spin 1/2), 3.70 eV for Zn on Te (4−), 2.97 eV for Zn on Te (3−, spin 1/2), 4.37 eV for Zn on S (4−), 3.54 eV for Zn on S (3−, spin 1/2), 3.56 eV for interstitial S (3−, spin 1/2), 2.42 eV for Cu on S (2−, spin 1/2), 2.45 eV for interstitial S (2−), 1.25 eV for Si on S (−, spin 1/2), 2.89 eV for Zn on Te (2−), 2.93 eV for Zn on S (2−), 1.91 eV for Cu on Te (−), 3.87 eV for interstitial Te (2−), 1.96 eV for Si on Te (−, spin 1/2), 1.97 eV for the S vacancy (−, spin 1/2), 2.05 eV for Cu on S (−), 2.17 eV for the Te vacancy (−, spin 1/2), 2.28 eV for interstitial S (−, spin 1/2) and 3.31 eV for interstitial Te (−, spin 1/2). Where a defect costs more at a greater charge, by these energies it never takes that charge with the Fermi level in the gap. For a lower form of interstitial Te (2−) and interstitial Te (3−) there is only a rough estimate from PBEsol, by which each would pin the Fermi level later. Cu on Zn (−) has 1 S at 2.31 Å and 3 Te at 2.57 to 2.64 Å, where Zn had 1 S at 2.42 Å and 3 Te at 2.64 to 2.70 Å.", "The S vacancy (+), the Te vacancy (+), interstitial Si (4+), interstitial Si (3+), S on Cu (3+), S on Cu (2+), S on Zn (4+), S on Zn (2+), S on Zn (3+), S on Zn (+), S on Si (2+), S on Si (+), Te on Zn (4+), Te on Zn (3+), Te on Si (2+), Te on Si (+), Cu on S (3+), Cu on S (2+), Cu on Te (3+), Cu on Te (2+), Zn on S (4+), Zn on S (3+), Zn on Te (4+) and Zn on Te (3+) are left out, since each doesn't hold that charge here, and takes electrons from the valence band or from distant atoms. Cu on Te (4−) and Zn on Te (−) are left out, since each doesn't hold that charge here, and gives electrons to the conduction band or to distant atoms. Whether a defect holds a charge was tested only in PBEsol or r²SCAN, so a state that is left out might be held with the Fermi level between r²SCAN's band edge and HSE06's. The p-type limit lies beyond r²SCAN's own band edge, so such a state could pin the Fermi level sooner. A hole or an electron in a wide orbital that is made of a band's own states is taken to move with that band's edge from r²SCAN to HSE06. The formation energies above include that change, which is 0.90 eV for the S vacancy (2+), 0.90 eV for Te on Cu (3+), 0.45 eV for Te on Cu (2+, spin 1/2), 0.90 eV for Te on Zn (2+), 0.45 eV for Te on Zn (+, spin 1/2), 0.90 eV for Cu on Te (+), 0.90 eV for Zn on S (2+), 0.45 eV for Zn on S (+, spin 1/2), 0.90 eV for Zn on Te (2+), 0.45 eV for Zn on Te (+, spin 1/2), 0.45 eV for the S vacancy (−, spin 1/2), 0.45 eV for the Te vacancy (−, spin 1/2), 0.45 eV for the Zn vacancy (−, spin 1/2), 0.45 eV for the Si vacancy (3−, spin 1/2), 0.09 eV for interstitial S (3−, spin 1/2) and 0.45 eV for Si on Te (−, spin 1/2)."]}, "run_times": {"this_property": ["Our DFT code, r²SCAN single point (8 atoms, 60 k-points): 8 s on 4 vCPUs (Intel Xeon 6975P-C).", "Our DFT code, HSE06 single point with band energies (8 atoms, 75 k-points, bands at 3 k-points): 1.8 min on 16 vCPUs (AMD EPYC).", "Our DFT code, r²SCAN single point with band energies (8 atoms, 100 k-points, bands at 4 k-points): 17 s on 4 vCPUs (Intel Xeon Platinum 8488C).", "Our DFT code, r²SCAN DFPT Γ-point phonons, permittivity and Born charges with their ground state (8 atoms, 200 k-points, further k-points of its own for the field's response): 2.2 min on 16 vCPUs (AMD EPYC).", "pydefect, finite-size charge corrections, 195 runs: 2 to 4 s each on 4 vCPUs, summing to 8.5 min.", "Its runs, timed or not, include those on the perfect crystal, and any on an element, but not those behind its hull of competing phases."]}}